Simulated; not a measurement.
{"formula": "Li2Cu2F5", "space_group": "P2_1/m", "property": "band gap", "method": {"name": "HSE06, without phonons or spin–orbit coupling", "program": "dft", "known_error": "In our tests HSE06 and r²SCAN disagreed on which magnets are half-metals, as on Co₂MnSi and Co₂FeSi, and we have no test of one spin's gap against measurement."}, "notes": ["HSE06 exaggerates a metal's splitting of the spins, and can make a half-metal of one that really has no such gap, or no moments.", "The calculation keeps the crystal's symmetry, so it could miss a gap that needs orbitals or charges to order, or atoms to pair.", "The remaining notes are on the crystal's structure and ground state.", "Without a U, r²SCAN can turn an insulating oxide or halide with moments into a metal.", "r²SCAN can give a metal moments that are too large, or that the real one lacks, and can choose the wrong order."], "caution": "The crystal's structure or ground state is in some doubt; see the notes after the results.", "structure": {"cell": {"a": 6.901, "b": 2.958, "c": 9.311, "beta": 91.54}, "sites": [["Li", "2e", 0.0922, 0.25, 0.1194], ["Li", "2e", 0.6552, 0.25, 0.672], ["Cu", "2e", 0.1187, 0.25, 0.5922], ["Cu", "2e", 0.5977, 0.25, 0.1004], ["F", "2e", 0.301, 0.25, 0.4563], ["F", "2e", 0.3323, 0.25, 0.7468], ["F", "2e", 0.3599, 0.25, 0.1813], ["F", "2e", 0.8386, 0.25, 0.02], ["F", "2e", 0.9398, 0.25, 0.7331]], "relaxed_in": "r²SCAN", "starting_structure": "a calculated one from the Alexandria database"}, "values": {"band_gap_eV": 0.0, "gap_of_one_spin_eV": 4.53, "sizes_of_the_largest_moments_within_atomic_spheres_μB": {"Cu": 0.58}}, "ground_state": {"method": "r²SCAN", "program": "dft", "energy_above_hull_meV_per_atom": 80, "band_gap_eV": 0.0, "magnetic_order": "ferromagnetic", "kind_of_order_is_decided_in_this_method": false}, "notes_on_the_results": {"notes": ["The bands touch, cross or nearly do, so any gap is under 0.05 eV.", "The band edges aren't followed once the gap has closed, so how far the bands overlap or have crossed is unknown.", "It is a half-metal in HSE06: the majority spin has a gap of 4.53 eV, with the Fermi level about 3.0 eV above the gap's lower edge.", "In r²SCAN it is a half-metal too.", "The remaining notes are on the crystal's structure and ground state.", "The magnetic order is undecided, since the lowest states are too close to rank with confidence."]}, "run_times": {"this_property": ["HSE06 single point with band energies, 2 runs (18 atoms, 108 k-points, bands at 10 k-points, spin-polarised): 2.4 to 2.5 min each on 16 vCPUs (Intel Xeon).", "PBEsol+U single point, 2 runs (18 atoms, 18 k-points, spin-polarised): 8 to 11 s each on 4 vCPUs (Intel Xeon).", "PBEsol+U search for the lowest filling of the orbitals (18 atoms, 18 k-points, spin-polarised, light settings): 3.5 min on 4 vCPUs (Intel Xeon).", "Together these used 93 vCPU-minutes."]}}